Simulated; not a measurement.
{"formula": "Rb3BeCl5", "space_group": "I4/mcm", "property": "relaxed structure and formation energy", "method": {"name": "r²SCAN+rVV10", "program": "dft"}, "notes": ["A learned potential took the relaxation's first steps, and DFT finished it. No distortion of lower symmetry was looked for, except any that an order of spins or orbitals brings, so the crystal may be unstable against one.", "The hull is built from a list of measured and predicted phases of these elements, in the same method. Most of those were relaxed by a learned potential and then loosely by DFT, which in a few left the potential's cell as it was.", "A label such as Rb1 counts that element's sites, in the structure's order.", "The formation energy is relative to bcc Rb, hcp Be and Cl₂ molecules.", "Our list of phases has no other structure of this formula, so none was compared.", "The gap of a halide in r²SCAN+rVV10 is typically 25 to 35% too narrow, by our tests."], "values": {"formation_energy_eV_per_atom": -2.177, "energy_above_hull_meV_per_atom": 0, "cohesive_energy_eV_per_atom": 3.61, "band_gap_eV": 5.89, "gap_is_direct": false, "least_direct_gap_eV": 5.98, "density_g_per_cm3": 2.94, "volume_Å3_per_atom": 27.81, "magnetic_order": "none", "dimensions_of_bonding": 3, "is_polar": false, "nearest_neighbours_Å": {"Be–Cl": 2.03, "Rb–Cl": 3.24}, "neighbours": {"Rb1": "10 Cl (2 at 3.33 and 8 at 3.58 Å)", "Rb2": "8 Cl (2 at 3.24, 2 at 3.26 and 4 at 3.38 Å)", "Be": "4 Cl at 2.03 Å [BeCl₄ tetrahedron]", "Cl1": "6 Rb (4 at 3.24 and 2 at 3.33 Å)", "Cl2": "1 Be at 2.03 Å and 5 Rb (1 at 3.26, 2 at 3.38 and 2 at 3.58 Å)"}, "shortest_distances_of_other_pairs_Å": {"Rb–Be": 3.9}, "lowest_mixture_of_other_formulas": [{"formula": "Rb2BeCl4", "space_group": "Pnma", "share_of_atoms": 0.778, "formation_energy_eV_per_atom": -2.14, "structure_is_by_analogy": true}, {"formula": "RbCl", "space_group": "Pm-3m", "share_of_atoms": 0.222, "formation_energy_eV_per_atom": -2.282, "structure_is_from": "the Materials Project"}], "energy_above_that_mixture_meV_per_atom": -5}, "structure": {"cell": {"a": 8.672, "c": 13.314}, "sites": [["Rb", "4a", 0, 0, 0.25], ["Rb", "8h", 0.1654, 0.6654, 0], ["Be", "4b", 0, 0.5, 0.25], ["Cl", "4c", 0, 0, 0], ["Cl", "16l", 0.1342, 0.6342, 0.3391]], "relaxed_in": "r²SCAN+rVV10", "before_relaxation": {"source": "a calculated one from the Alexandria database", "space_group": "I4/mcm", "cell": {"a": 9.004, "c": 13.53}, "sites": [["Rb", "4a", 0, 0, 0.25], ["Rb", "8h", 0.1691, 0.6691, 0], ["Be", "4b", 0, 0.5, 0.25], ["Cl", "4c", 0, 0, 0], ["Cl", "16l", 0.1297, 0.6297, 0.3385]]}}, "notes_on_the_results": {"notes": ["The RbCl in the mixture lies 5 meV per atom below its usual form, which is in space group Fm-3m (COD 9009736).", "The relaxed crystal is itself among the listed phases, one from Alexandria.", "No moments survive from a start with parallel spins.", "The band gap is indirect, from the zone-boundary point k = (0, 0, 1) to Γ. The least direct gap lies at Γ. Here k is in the reciprocal axes of the conventional cell."], "on_the_method": {"known_error": "On compounds with a large volume per atom in our tests, it missed measured formation enthalpies by 0.06 eV per atom and volumes by 1.7% on average. Its competing phases and elements may have used any of our builds. Put on one zero, their energies agreed within 0.13 meV per atom in nine of ten, but about one magnetic run in fifty ended in another state."}}, "run_times": {"relaxation_and_ground_state": ["The learned potential PET-MAD, first guess at the structure, which DFT may not use (18 atoms): 15 s on 4 vCPUs (AMD EPYC).", "r²SCAN+rVV10 single point, 2 runs (18 atoms): 13 s (16 k-points, spin-polarised) and 13 s (75 k-points) on 4 vCPUs (Intel Xeon).", "r²SCAN+rVV10 relaxation (18 atoms, 16 k-points, 5 steps): 19 s on 4 vCPUs (AMD EPYC).", "r²SCAN+rVV10 single point with band energies, 2 runs (18 atoms, 3×3×3 k-mesh): 6 s (bands at 13 k-points) and 7 s (bands at 37 k-points) on 16 vCPUs (AMD EPYC).", "Together these used 7.5 vCPU-minutes."]}}